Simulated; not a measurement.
{"formula": "Zn2Ta2VO8", "space_group": "C2/c", "property": "band gap and magnetic moments under pressure", "method": {"name": "r²SCAN+U (U = 1 eV on V), from cells of slightly less and more volume with the shape and atoms relaxed, at 0 K", "program": "dft", "known_error": "In our tests of r²SCAN on nine mostly stiff crystals without moments, the gap's dE/d ln V was on average 1.0 eV from the measured one and its dE/dP 7 meV per GPa, though a soft crystal's error per GPa can be many times that, and those tests say nothing of a magnet's slopes."}, "notes": ["The slopes leave out spin–orbit coupling, which can change them.", "The remaining notes are on the crystal's structure and ground state.", "In our tests on oxides, the gap in r²SCAN with a U missed measured ones by 0.5 eV on average, and was about as often too wide as too narrow.", "r²SCAN+U can choose the wrong magnetic order, or give one to a crystal that really has none."], "values": {"gap_slope_with_pressure_meV_per_GPa": -27.3, "gap_slope_with_log_volume_eV": 4.0, "least_direct_gap_slope_with_log_volume_eV": 3.91, "log_moment_slope_with_log_volume": 0.22, "hydrostatic_bulk_modulus_GPa": 147}, "structure": {"cell": {"a": 19.156, "b": 5.895, "c": 5.232, "beta": 90.27}, "sites": [["Zn", "8f", 0.2194, 0.1527, 0.2659], ["Ta", "8f", 0.1158, 0.3419, 0.7624], ["V", "4e", 0, 0.1408, 0.25], ["O", "8f", 0.0598, 0.1248, 0.907], ["O", "8f", 0.0703, 0.3859, 0.427], ["O", "8f", 0.1795, 0.3976, 0.0634], ["O", "8f", 0.1935, 0.1467, 0.6348]], "relaxed_in": "r²SCAN+U (U = 1 eV on V)", "starting_structure": "a calculated one from the Materials Project"}, "ground_state": {"method": "r²SCAN+U", "program": "dft", "energy_above_hull_meV_per_atom": 21, "band_gap_eV": 1.52, "band_gap_with_spin_orbit_eV": 1.49, "magnetic_order": "antiferromagnetic"}, "notes_on_the_results": {"notes": ["With 2% less and more volume (steps of 0.02 in ln V), and the shape and atoms relaxed, in the same magnetic order, the pressure changes by +3.08 and −2.78 GPa, which is a bulk modulus of 147 GPa. Each 1% of volume changes a by 0.53%, b by 0.13% and c by 0.34%, and the angles too.", "The r²SCAN+U gap changes by −77 meV when squeezed and by +83 meV when stretched, so dE/d ln V is 4.00 eV and dE/dP is −27.3 meV per GPa.", "The least direct gap changes by −75 meV when squeezed and by +81 meV when stretched, so its dE/d ln V is 3.91 eV and its dE/dP is −26.7 meV per GPa.", "The integral of the spin density's size, which is 0.23 μB per atom, changes by −0.45% when squeezed and by +0.42% when stretched, so d ln m/d ln V is 0.22."]}, "run_times": {"this_property": ["r²SCAN+U relaxation in a fixed cell, 7 runs (26 atoms, 128 k-points, spin-polarised): from 52 s (4 steps) to 3.9 min (6 steps) on 16 vCPUs, summing to 18 min.", "r²SCAN+U single point with band energies, 3 runs (26 atoms, 128 k-points, bands at 34 k-points, spin-polarised): 45 to 65 s each on 16 vCPUs (Intel Xeon), summing to 2.9 min.", "Together these used 5.6 vCPU-hours."]}}